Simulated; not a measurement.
{"formula": "C10H10Na2O8S2", "space_group": "P2_1/c", "property": "band gap under pressure", "method": {"name": "r²SCAN+rVV10, from cells of slightly less and more volume with the shape and atoms relaxed, at 0 K", "program": "dft", "known_error": "In our tests of r²SCAN on nine mostly stiff crystals without moments, the gap's dE/d ln V was on average 1.0 eV from the measured one and its dE/dP 7 meV per GPa, though a soft crystal's error per GPa can be many times that."}, "notes": ["The remaining notes are on the crystal's structure and ground state.", "The gap in r²SCAN+rVV10 is typically 20 to 30% too narrow, by our tests."], "caution": "The crystal's structure or ground state is in some doubt; see the notes after the results.", "values": {"gap_slope_with_pressure_meV_per_GPa": null, "gap_slope_with_log_volume_eV": null, "least_direct_gap_slope_with_log_volume_eV": null, "hydrostatic_bulk_modulus_GPa": null}, "structure": {"cell": {"a": 11.388, "b": 5.481, "c": 10.557, "beta": 97.23}, "sites": [["Na", "4e", 0.0874, 0.0976, 0.1599], ["H", "4e", 0.1227, 0.1456, 0.8806], ["H", "4e", 0.1336, 0.5798, 0.2943], ["H", "4e", 0.3156, 0.237, 0.8662], ["H", "4e", 0.3201, 0.5635, 0.6419], ["H", "4e", 0.4674, -0.0196, 0.7919], ["C", "4e", 0.3529, 0.6298, 0.0273], ["C", "4e", 0.3865, 0.6787, 0.6076], ["C", "4e", 0.4077, 0.2232, 0.3968], ["C", "4e", 0.4385, 0.0247, 0.4802], ["C", "4e", 0.4929, 0.1326, 0.8545], ["O", "4e", 0.0922, 0.0752, 0.7979], ["O", "4e", 0.1351, 0.7354, 0.5424], ["O", "4e", 0.1745, 0.1692, 0.5173], ["O", "4e", 0.1833, 0.6077, 0.8395], ["S", "4e", 0.1994, 0.5813, 0.9792]], "relaxed_in": "r²SCAN+rVV10", "starting_structure": "a measured one from the Crystallography Open Database"}, "ground_state": {"method": "r²SCAN+rVV10", "program": "dft", "energy_above_hull_meV_per_atom": 147, "band_gap_eV": 3.06, "magnetic_order": "none"}, "notes_on_the_results": {"notes": ["Under pressure the structure rearranges, with atoms moving by up to 0.17 Å, so the numbers that follow may be far off, and don't count as results. With 2% less and more volume (steps of 0.02 in ln V), and the shape and atoms relaxed, the pressure changes by +0.23 and −0.30 GPa, which is a bulk modulus of 13.3 GPa. Each 1% of volume changes a by 0.45%, b by 0.12% and c by 0.36%, and the angles too. The r²SCAN+rVV10 gap changes by −22 meV when squeezed and by +18 meV when stretched, so dE/d ln V is 0.99 eV and dE/dP is −74.8 meV per GPa. The gap stays direct, so the least direct gap has nearly the same slope.", "The remaining notes are on the crystal's structure and ground state.", "Its volume ends 5% smaller than in the measured structure from which it began."]}, "run_times": {"this_property": ["r²SCAN+rVV10 relaxation in a fixed cell, 9 runs (64 atoms, 72 k-points): from 49 s (9 steps) to 3.6 min (8 steps) on 16 vCPUs, summing to 17 min.", "r²SCAN+rVV10 single point with band energies, 3 runs (64 atoms, 16 k-points): from 10 s to 16 s (both of those: bands at 36 k-points) on 16 vCPUs (AMD EPYC), summing to 37 s.", "Together these used 4.8 vCPU-hours."]}}